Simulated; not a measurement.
{"formula": "BaAg2Al3", "space_group": "P6/mmm", "property": "Bader charges", "method": {"name": "r²SCAN, with Bader's analysis of the density", "program": "our DFT code", "known_error": "In our tests on over 100 crystals, our DFT code's and VASP's mean charges of an element differed by 0.01 e in the median, and by about 0.3 e at most, in perchlorates, where our DFT code's match a calculation with all the electrons."}, "notes": ["A Bader charge is not an oxidation state: in a salt it's usually smaller, and in an alloy it also counts how the atoms share the space.", "Our own script averages the atoms' charges, and gives any maximum of the density on a bond between two like atoms of a non-metal or metalloid to those atoms.", "Electrons between the atoms, as in an electride, count as an atom's unless the density has a maximum there."], "structure": {"cell": {"a": 5.779, "c": 4.458}, "sites": [["Ba", "1a", 0, 0, 0], ["Ag", "2c", "1/3", "2/3", 0], ["Al", "3g", 0.5, 0, 0.5]], "relaxed_in": "r²SCAN", "starting_structure": "a calculated one from the Alexandria database"}, "values": {"mean_charges_e": {"Ba": 1.17, "Ag": -1.06, "Al": 0.32}, "mean_basin_volumes_Å3": {"Ba": 25.4, "Ag": 24.1, "Al": 18.5}}, "ground_state": {"method": "r²SCAN", "program": "our DFT code", "energy_above_hull_meV_per_atom": 31, "magnetic_order": "none"}, "run_times": {"this_property": ["Our DFT code, r²SCAN single point with Bader charges (6 atoms, 891 k-points): 6 s on 4 vCPUs (AMD EPYC)."]}}